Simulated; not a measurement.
{"formula": "Ta4Rh5Sb5", "space_group": "I-4", "property": "lattice thermal conductivity", "of": {"temperature_K": 300}, "method": {"name": "the phonons' Boltzmann equation with three-phonon, four-phonon and isotope scattering, and wave-like tunnelling between branches, on forces from r²SCAN", "program": "The DFT code, phono3py 4.13 and FourPhonon 1.3, with our own scripts for the force constants", "known_error": "In our test of r²SCAN near 300 K on 44 crystals that are bonded in three dimensions, it lay typically 13% above single crystals' measured values and 50% above polycrystals', and one in ten was off by a factor of 2."}, "notes": ["The conductivity is a mean over directions, for the perfect lattice as it is at 0 K, whether or not that survives to this temperature.", "The force constants were fitted to the forces in 100 randomly displaced supercells, with Born charges found by perturbation theory with r²SCAN.", "The strongest bonds set the cubic forces' share, which says little of a loosely held atom.", "The carriers' medians are weighted by the heat that each mode carries, and that of the free path needn't be the product of the other two. These medians follow whichever modes still carry the heat, so more scattering can raise them.", "Branches are counted from the lowest at each wavevector.", "The phonons' mesh has 450 wavevectors, and a listed mode's share of the heat is that of all its equivalent wavevectors together. The modes nearest Γ also stand for the longer waves that the mesh misses, so their shares, and those of the lowest frequencies, depend on the mesh.", "Tunnelling between branches is in the conductivity, and is left out of the shares of the heat and of the medians.", "The grains' walls are taken to scatter every phonon. The values by axis within one grain include tunnelling.", "The crystal is taken as perfectly ordered, and any mixing of its elements on one kind of site, as in a solid solution, would usually lower the conductivity, and greatly if their masses differ widely.", "An element's sites are numbered in the order in which the structure lists them.", "Wavevectors q are in the reciprocal axes of the conventional cell.", "The values leave out spin–orbit coupling."], "caution": "The crystal's structure or ground state is in some doubt; see the notes after the results.", "structure": {"cell": {"a": 9.673, "c": 6.176}, "sites": [["Ta", "8g", 0.0981, 0.1995, 0.2538], ["Rh", "2a", 0, 0, 0], ["Rh", "8g", 0.1082, 0.7142, 0.4778], ["Sb", "2c", 0, 0.5, 0.25], ["Sb", "8g", 0.0898, 0.2154, 0.7573]], "relaxed_in": "r²SCAN", "starting_structure": "a calculated one from the Open Quantum Materials Database"}, "values": {"conductivity_W_per_m_K": 12, "conductivity_by_axis_W_per_m_K": {"a": 12, "b": 12, "c": 12}, "isotopically_pure_conductivity_W_per_m_K": 12, "conductivity_in_100_nm_grains_W_per_m_K": 5.5, "conductivity_by_axis_within_one_100_nm_grain_W_per_m_K": {"a": 5.4, "b": 5.4, "c": 5.7}, "frequency_below_which_heat_is_carried_in_100_nm_grains_cm-1": {"50%": 65, "90%": 154}, "percent_of_heat_by_the_lowest_three_branches_in_100_nm_grains": 65, "lattice_thermal_diffusivity_mm2_per_s": 6.2, "isochoric_heat_capacity_MJ_per_m3_K": 1.9, "heat_carriers": {"median_free_path_nm": 130, "median_speed_km_per_s": 2.4, "median_lifetime_ps": 44, "percent_of_heat_capacity_that_carries_half_the_heat": 0.98}, "frequency_below_which_heat_is_carried_cm-1": {"50%": 45, "90%": 107}, "percent_of_heat_by_frequency_cm-1": {"0 to 20": 8, "20 to 40": 30, "40 to 60": 27, "60 to 80": 17, "80 to 100": 6, "100 to 120": 3, "120 to 140": 2, "140 to 160": 3, "over 160": 4}, "percent_of_heat_by_branch": {"1": 27, "2": 26, "3": 28, "4": 2, "5": 3, "6": 1, "7 to 42": 11}, "modes_that_carry_the_most_heat": [{"branch": 3, "at": "q = (1/5, 0, 0)", "equivalent_wavevectors": 4, "frequency_cm-1": 32, "speed_km_per_s": 4.6, "lifetime_ps": 120, "percent_of_heat": 5.2}, {"branch": 3, "at": "q = (1/5, 0, 1/9)", "equivalent_wavevectors": 8, "frequency_cm-1": 44, "speed_km_per_s": 4.7, "lifetime_ps": 65, "percent_of_heat": 4.8}, {"branch": 1, "at": "q = (1/5, 0, 0)", "equivalent_wavevectors": 4, "frequency_cm-1": 17, "speed_km_per_s": 2.5, "lifetime_ps": 220, "percent_of_heat": 3.0}, {"branch": 1, "at": "q = (1/5, 0, 1/9)", "equivalent_wavevectors": 8, "frequency_cm-1": 21, "speed_km_per_s": 2.2, "lifetime_ps": 170, "percent_of_heat": 3.0}, {"branch": 3, "at": "q = (0, 0, 1/9)", "equivalent_wavevectors": 2, "frequency_cm-1": 28, "speed_km_per_s": 4.6, "lifetime_ps": 160, "percent_of_heat": 2.9}, {"branch": 3, "at": "q = (1/5, 1/5, 1/9)", "equivalent_wavevectors": 8, "frequency_cm-1": 54, "speed_km_per_s": 4.5, "lifetime_ps": 44, "percent_of_heat": 2.8}, {"branch": 2, "at": "q = (1/5, 0, 1/9)", "equivalent_wavevectors": 8, "frequency_cm-1": 23, "speed_km_per_s": 2.6, "lifetime_ps": 120, "percent_of_heat": 2.6}, {"branch": 2, "at": "q = (1/5, 0, 0)", "equivalent_wavevectors": 4, "frequency_cm-1": 18, "speed_km_per_s": 2.6, "lifetime_ps": 180, "percent_of_heat": 2.6}], "heat_capacity_weighted_anharmonic_linewidth_percent_of_frequency": 0.5, "cubic_forces_at_classical_thermal_displacements_percent_of_harmonic": 12, "four_phonon_percent_of_heat_carrying_phonons_scattering": 2, "tunnelling_percent_of_conductivity": 1}, "ground_state": {"method": "r²SCAN", "program": "dft", "energy_above_hull_meV_per_atom": 0, "magnetic_order": "none"}, "notes_on_the_results": {"notes": ["The conductivity would be 2% higher without four-phonon scattering, and unchanged in the relaxation-time approximation.", "Our own correction for the longest sound waves, which phono3py's mesh samples poorly, gives 14% of the conductivity.", "By the fitted force constants, the lowest optical mode at Γ is 94 cm⁻¹, with 55% of its kinetic energy on Sb (37% on Sb2 and 18% on Sb1), 24% on Rh (24% on Rh2) and 20% on Ta; and the lowest mode of the waves that double the cell, at q = (1/2, 1/2, 0), is 51 cm⁻¹, moving the atoms mostly perpendicular to c, with 41% of its kinetic energy on Ta, 32% on Sb (30% on Sb2) and 27% on Rh (17% on Rh2 and 10% on Rh1). A mode can be low because its atoms are heavy, so these shares needn't show which atom is held most loosely.", "A separate calculation of its harmonic spectrum, by frozen waves, found no imaginary mode at its own wavevectors.", "The remaining notes are on the crystal's structure and ground state.", "Without spin–orbit coupling, a narrow gap in r²SCAN of a compound of Sb, Te, Hg or Tl can be too wide as well as too narrow."]}, "run_times": {"this_property": ["Drawing of randomly displaced supercells: 2 s on 4 vCPUs (AMD EPYC).", "r²SCAN single point, 102 runs: from 7 s (42 atoms, 2×2×2 k-mesh) to 54 s (70 atoms, 12 k-points) on 16 vCPUs, summing to 39 min.", "r²SCAN single point, 2 runs (42 atoms, 6 k-points): 22 to 33 s each on 4 vCPUs (AMD EPYC).", "r²SCAN DFPT permittivity and Born charges with their ground state (14 atoms, 48 k-points, further k-points of its own for the field's response): 27 s on 16 vCPUs (AMD EPYC).", "phono3py and FourPhonon, phonon Boltzmann transport with three-phonon scattering and randomly sampled four-phonon processes, after a fit of force constants to given forces (14 atoms, 450 three-phonon q-points): 4.5 min on 16 vCPUs (AMD EPYC).", "Together these used 12 vCPU-hours."]}}